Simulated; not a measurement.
{"kind": "the pinning of a ferroelectric domain wall by a point defect", "material": "PbTiO₃", "phase": "the tetragonal perovskite (P4mm), whose non-polar parent is cubic", "condition": "on its own relaxed lattice", "wall": "head-to-tail 90° wall on (101)", "defect": "K in place of Pb, with a charge of −1", "site": "at (0, 0, 0) of the non-polar parent's cell", "method": "Plane-wave PAW DFT at 0 K, with no applied field and no zero-point energy, in our DFT code, whose builds are named with the runs below. The main method is r²SCAN+rVV10, on whose forces the structures were relaxed. The periodic cell has 260 sites and two walls, and is 37 Å long. Its vectors are held at the clean cell's for each place. The defect repeats every 9.6 Å along the wall, one to 89 Å², and every energy is for that area. A uniform background balances its charge, with no correction. Its images make a charged sheet, whose field can attract a wall that is more polarisable than a domain. One wall was put at 7 places, 1.4 Å apart. At each, the defect began on its own site, wherever the switching had carried that, and its diffusion wasn't searched. Deep in a domain the defect lies 10.0 Å or more from either wall. Each time DFT relaxed it, the learned potential PET-MAD then relaxed 11 shaken copies, and DFT tried the lowest other forms that it found, and those from the wall's other places, if any. These walls slide easily, so each was held in place by one weighted sum of the polar shifts about it, with steps that PET-MAD proposed, and the barriers are read from those seven energies, which makes them lower bounds. At the lowest place the wall was then let go. The values in r²SCAN, PBEsol, LDA and HSE06 are single points on the main method's structures, which tend to agree better than separate relaxations would. In one test such points' barriers in the LDA and HSE06 changed by 15 mJ/m² with the cell's length, which is more than this wall's whole barrier, so those aren't given. Our DFT code's energies are on a shifted 2×2×1 k-mesh, at a cutoff of 540 eV (510 in HSE06). Its search for lower electronic states was on for each of those points, which were closed shells, without spin.", "numerical_checks": "For 55 cases in AlN, GaN and ZnO, a cell of 1.5 or 2 times the area, with longer columns, changed 54 bindings by 0.012 eV on average (7% of their mean size, and 0.15 eV at most, though some under 0.04 eV rose by half or more), and one by 0.22 eV, or 46% (GaN's N vacancy with a charge of +3, which took another form in the wider cell). But the barrier through the defect, less the clean wall's, fell in 46 of the 47 that have one, on average by about 100% of its mean size, and in nine enough to change its sign. For three defects in PbTiO₃, at 2.25 times the area, those two changes were 27% and 87%. For six at HfO₂'s Pbca wall, at twice the area, they were 7% and 104%, and for a charged vacancy the second changed sign. At another of HfO₂'s (010) walls three bindings fell by 8 to 38%, most for a charged vacancy that had held the wall partway through a step. So barriers, and such bindings, hold only for the cell that is named. Other walls of fluorites, and the niobates, hadn't been compared so. In 16 cases VASP's bindings on the same structures differed by 4% on average. Three times as many shaken copies changed none of 15 defects in AlN, HfO₂ and PbTiO₃ by over 1 meV, but shakes can miss a lower form altogether. Only fluorites can have had such starts, and the method says if they did. ", "series": ["The head-to-tail 90° wall on (101), in PbTiO₃, on its own relaxed lattice, with a defect at (0, 0, 0) of the non-polar parent's cell, in a supercell of 260 sites, changing the defect"], "lab_check": "No measured barrier or binding energy was found, nor any directly measured wall energy, so those are unchecked. The check on walls' widths was missed. In the main method PbTiO₃'s 90° wall has a width 2ξ of 3.5 Å, against 10 to 15 Å imaged at room temperature (65 to 77% less), and its energy of 70 mJ/m² is 40% above an estimate from those images (both as quoted in arXiv:cond-mat/0109257). Its 180° wall on SrTiO₃'s lattice goes from −90% to +90% in 1.4 cells, against 2 to 3 (arXiv:2209.01912). BaTiO₃'s 90° wall couldn't be compared, since its unstrained tetragonal phase is unstable at 0 K. PbTiO₃'s c/a is 1.086 in the main method and 1.167 in plain r²SCAN, against 1.064 at room temperature (2 and 10% more; doi:10.1107/S2052520616005114). Fe paired with an oxygen vacancy pins walls more than Nb does, as the hardening of PZT suggests (PMC5458888).", "doubts": ["Some of these results are doubtful; see the notes after them."], "frame": "The wall lies in the xy plane, with the domain A above it and B below, and a step moves it upwards, so that B grows. From the non-polar parent, A's cations are shifted against its anions towards +x, and B's towards −x, and at a 90° wall both towards +z as well. A row is a line of atoms along x.", "meanings": "The binding energy is how far the lowest of the wall's places lies below the defect deep in the domain that it prefers. It's about zero or negative for a defect that repels the wall. The highest climb is the largest rise from any place to a later one as the wall passes, where steps beyond those calculated are taken to have the clean barrier.", "binding_energy_eV": {"r²SCAN+rVV10": 0.083, "r²SCAN": 0.084, "PBEsol": 0.068, "LDA": 0.065, "HSE06": 0.075}, "energy_deep_in_B_less_that_deep_in_A_eV": {"r²SCAN+rVV10": 0.0, "r²SCAN": 0.001, "PBEsol": 0.002, "LDA": 0.005, "HSE06": 0.005}, "clean_wall's_barrier_eV": {"r²SCAN+rVV10": 0.043, "r²SCAN": 0.047, "PBEsol": 0.047}, "highest_climb_to_pass_the_defect_upwards_and_downwards_eV": {"r²SCAN+rVV10": [0.18, 0.127], "r²SCAN": [0.188, 0.131], "PBEsol": [0.169, 0.115]}, "as_the_wall_passes": {"states": ["defect deep in A", "wall 4.3 Å below the defect", "wall 2.9 Å below the defect", "wall 1.3 Å below the defect", "wall 0.1 Å below the defect", "wall 1.4 Å above the defect", "wall 2.7 Å above the defect", "wall 4.2 Å above the defect", "defect deep in B"], "energies_eV": {"r²SCAN+rVV10": [0.0, -0.044, -0.032, -0.083, -0.064, -0.007, 0.097, 0.066, 0.0], "r²SCAN": [0.0, -0.044, -0.031, -0.084, -0.065, -0.007, 0.104, 0.069, 0.001], "PBEsol": [0.0, -0.037, -0.02, -0.068, -0.05, 0.0, 0.101, 0.063, 0.002], "LDA": [0.0, -0.034, -0.065, 0.008, 0.07, 0.005], "HSE06": [0.0, -0.039, -0.075, 0.001, 0.077, 0.005]}}, "in_r²SCAN+rVV10": {"clean_wall_energy_mJ_per_m2": 69, "single_domain": {"lattice_Å": {"a": 3.875, "c": 4.21}, "change_of_polarisation_as_the_wall_passes_by_Berry_phases_µC_per_cm2": 142.2}, "deep_in_A": {"K in place of Pb": {"distances_to_the_nearest_counter_ions_Å": [2.75, 2.76, 2.76, 2.76, 2.77, 2.77], "Bader_charge": 0.84}, "furthest_move_of_a_host_atom": "O, by 0.11 Å"}, "deep_in_B": {"K in place of Pb": {"distances_to_the_nearest_counter_ions_Å": [2.75, 2.76, 2.76, 2.76, 2.77, 2.77], "Bader_charge": 0.84}, "furthest_move_of_a_host_atom": "O, by 0.11 Å"}, "at_the_lowest_of_the_wall's_places": {"K in place of Pb": {"distances_to_the_nearest_counter_ions_Å": [2.74, 2.76, 2.76, 2.79, 2.79, 2.81], "Bader_charge": 0.84}, "furthest_move_of_a_host_atom": "O, by 0.11 Å"}}, "from_the_last_filled_level_to_the_first_empty_one_on_the_k-mesh_deep_in_A_deep_in_B_and_at_the_lowest_place_eV": {"r²SCAN+rVV10": [2.33, 2.33, 2.32], "HSE06": [3.22, 3.22, 3.22], "with_the_walls_and_no_defect": {"r²SCAN+rVV10": 2.36, "HSE06": 3.27}}, "structure_in_r²SCAN+rVV10": {"about": "The atoms within 3.9 Å of the defect at the lowest of the wall's places, in Å from it.", "atoms": ["K 0.000 0.000 0.000", "O 0.055 0.000 2.741", "O 1.420 -1.991 1.278", "O 1.420 1.991 1.278", "O -1.496 -1.972 1.276", "O -1.496 1.972 1.276", "O 2.801 0.000 -0.209", "O 1.353 -1.940 -1.630", "O 1.353 1.940 -1.630", "O -1.515 1.930 -1.561", "O -1.515 -1.930 -1.561", "O -2.969 0.000 -0.193", "O 0.007 0.000 -3.037", "Ti -0.157 1.939 -2.752", "Ti -0.157 -1.939 -2.752", "Ti -2.797 -1.942 0.072", "Ti -2.797 1.942 0.072", "Ti 2.879 1.915 0.081", "Ti 2.879 -1.915 0.081", "Ti 0.320 -1.903 2.891", "Ti 0.320 1.903 2.891", "Pb 2.590 0.000 -2.643", "Pb -2.409 0.000 3.007", "Pb 0.137 -3.873 0.206", "Pb 0.137 3.873 0.206"]}, "notes_on_the_results": {"doubts": ["The potential steps by 0.14 V at the wall, and the periodic cell distorts that, which can move this charged defect's energies by about 0.07 eV."]}, "run_times": ["r²SCAN+rVV10 relaxation of the unit cell in our DFT code, with starts or steps proposed by the learned potential PET-MAD, and its Berry phases (5 atoms): 31 s on 8 vCPUs (AMD EPYC).", "r²SCAN+rVV10 relaxations and elastic bands of a clean wall in our DFT code, with starts or steps proposed by the learned potential PET-MAD (65 atoms): 1,743 s on 8 vCPUs (AMD EPYC).", "r²SCAN+rVV10 single points in our DFT code, with a search for lower electronic states (65 atoms): 338 s on 8 vCPUs (AMD EPYC).", "r²SCAN+rVV10 relaxations of the clean wall in the defect's cell, in our DFT code, with starts or steps proposed by the learned potential PET-MAD (260 atoms): 1,475 s on 32 vCPUs (AMD EPYC).", "r²SCAN+rVV10 relaxations of the defect with the wall at one place, in our DFT code, with starts or steps proposed by the learned potential PET-MAD, 10 runs (260 atoms): 203 to 3,075 s each on 16 vCPUs (AMD EPYC, AMD EPYC 9755, Intel Xeon, Intel Xeon 6975P-C).", "r²SCAN+rVV10 relaxations in our DFT code, where the defect's forms at the wall's places differed, from each other's: 9 s on 16 vCPUs (AMD EPYC).", "r²SCAN+rVV10 single points in our DFT code, with a search for lower electronic states, 2 runs (260 atoms): 1,454 to 3,926 s each on 16 vCPUs (AMD EPYC).", "r²SCAN single points in our DFT code, with a search for lower electronic states, 2 runs (260 atoms): 1,357 to 3,353 s each on 16 vCPUs (AMD EPYC).", "PBEsol single points in our DFT code, with a search for lower electronic states, 2 runs (260 atoms): 357 to 786 s each on 16 vCPUs (AMD EPYC).", "LDA single points in our DFT code, with a search for lower electronic states, 2 runs (260 atoms): 306 to 780 s each on 16 vCPUs (AMD EPYC).", "HSE06 single points in our DFT code, with a search for lower electronic states (260 atoms): 188 s on one H200.", "HSE06 single points in our DFT code, with a search for lower electronic states (260 atoms): 9,828 s on 32 vCPUs (Intel Xeon)."]}